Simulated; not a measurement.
{"formula": "TaFeIrPt", "space_group": "Pmmm", "property": "magnetic moments under pressure", "method": {"name": "r²SCAN, from cells of slightly less and more volume with the shape and atoms relaxed, at 0 K", "program": "dft", "known_error": "In our tests of r²SCAN on three strongly magnetic metals, the net moment's fall with pressure was within 12% of the measured one in two of them, but three times too small in YFe₂, and in 29 crystals whose d ln m/d ln V was 1 or more, another meta-GGA found no magnetic order in half, and typically differed by a factor of two in the rest."}, "notes": ["The values leave out spin–orbit coupling.", "The remaining notes are on the crystal's structure and ground state.", "r²SCAN puts the magnetic metals Cr, Fe and Co too low in energy beside many of their compounds, so one that has been made can seem unstable, most of all where that element is among its competing phases.", "r²SCAN can give a metal moments that are too large, or that the real one lacks, and can choose the wrong order."], "structure": {"cell": {"a": 3.847, "b": 3.838, "c": 3.945}, "sites": [["Ta", "1a", 0, 0, 0], ["Fe", "1d", 0.5, 0, 0.5], ["Ir", "1f", 0.5, 0.5, 0], ["Pt", "1g", 0, 0.5, 0.5]], "relaxed_in": "r²SCAN", "starting_structure": "a calculated one from the Alexandria database"}, "values": {"log_moment_slope_with_log_volume": 1.31, "hydrostatic_bulk_modulus_GPa": 260}, "ground_state": {"method": "r²SCAN", "program": "dft", "energy_above_hull_meV_per_atom": 42, "magnetic_order": "ferromagnetic"}, "notes_on_the_results": {"notes": ["With 2% less and more volume (steps of 0.02 in ln V), and the shape and atoms relaxed, in the same magnetic order, the pressure changes by +5.47 and −4.94 GPa, which is a bulk modulus of 260 GPa. Each 1% of volume changes a by 0.38%, b by 0.28% and c by 0.34%.", "The integral of the spin density's size, which is 0.91 μB per atom, changes by −2.61% when squeezed and by +2.61% when stretched, so d ln m/d ln V is 1.31. The net moment changes by −0.030 and +0.036 μB per formula unit."]}, "run_times": {"this_property": ["r²SCAN relaxation in a fixed cell, 6 runs (4 atoms, 3,456 k-points, spin-polarised, 1 step): 17 to 32 s each on 16 vCPUs (AMD EPYC), summing to 2.0 min."]}}